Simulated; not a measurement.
{"formula": "Y2CuAuO4", "space_group": "P-6m2", "property": "band gap under pressure", "method": {"name": "r²SCAN, from cells of slightly less and more volume with the shape and atoms relaxed, at 0 K", "program": "dft", "known_error": "In our tests of r²SCAN on nine mostly stiff crystals without moments, the gap's dE/d ln V was on average 1.0 eV from the measured one and its dE/dP 7 meV per GPa, though a soft crystal's error per GPa can be many times that."}, "notes": ["The slopes leave out spin–orbit coupling, which can change them.", "The remaining notes are on the crystal's structure and ground state.", "r²SCAN binds monovalent Cu in oxides too weakly against divalent Cu and the metal, by about 0.1 eV for each Cu atom in our test against measurement. So it makes Cu₂O unstable against CuO and Cu, though the real one is stable.", "r²SCAN puts Cu's and Ag's filled d levels too high, so such a compound's gap is typically 0.8 to 1.5 eV too narrow, and can close."], "caution": "Some of these results are doubtful; see the notes after them.", "structure": {"cell": {"a": 3.545, "c": 11.691}, "sites": [["Y", "2g", 0, 0, 0.2421], ["Cu", "1c", "1/3", "2/3", 0], ["Au", "1f", "2/3", "1/3", 0.5], ["O", "2h", "1/3", "2/3", 0.1546], ["O", "2i", "2/3", "1/3", 0.3272]], "relaxed_in": "r²SCAN", "starting_structure": "a calculated one from the Open Quantum Materials Database"}, "values": {"gap_slope_with_pressure_meV_per_GPa": 0.5, "gap_slope_with_log_volume_eV": -0.06, "least_direct_gap_slope_with_log_volume_eV": 0.04, "hydrostatic_bulk_modulus_GPa": 122}, "ground_state": {"method": "r²SCAN", "program": "dft", "energy_above_hull_meV_per_atom": 95, "band_gap_eV": 2.83, "band_gap_with_spin_orbit_eV": 2.76, "magnetic_order": "none"}, "notes_on_the_results": {"notes": ["With 2% less and more volume (steps of 0.02 in ln V), and the shape and atoms relaxed, the pressure changes by +2.55 and −2.35 GPa, which is a bulk modulus of 122 GPa. Each 1% of volume changes a by 0.43% and c by 0.14%.", "The r²SCAN gap changes by +1 meV when squeezed and by −2 meV when stretched, so dE/d ln V is −0.06 eV and dE/dP is 0.5 meV per GPa.", "The least direct gap changes by −2 meV when squeezed and by −1 meV when stretched, so its dE/d ln V is 0.04 eV and its dE/dP is −0.3 meV per GPa. The two sides differ, so that slope is rough.", "A slope of under 1 eV in the volume is within the method's error, so even its sign is unsure."]}, "run_times": {"this_property": ["r²SCAN relaxation in a fixed cell, 5 runs (8 atoms, 484 k-points): from 26 s (1 step) to 52 s (4 steps) on 4 vCPUs (Intel Xeon), summing to 3.5 min.", "r²SCAN single point with band energies, 3 runs (8 atoms, 98 k-points, bands at 41 k-points): 21 s each on 4 vCPUs (Intel Xeon), summing to 63 s.", "Together these used 18 vCPU-minutes."]}}